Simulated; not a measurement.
{"formula": "CsCaRhF6", "space_group": "Imma", "property": "relaxed structure and formation energy", "method": {"name": "r²SCAN", "program": "dft", "known_error": "On oxides and halides in our tests, it missed measured formation enthalpies by 0.07 eV per atom and volumes by 1% on average. Its competing phases and elements may have used any of our builds. Put on one zero, their energies agreed within 0.13 meV per atom in nine of ten, but about one magnetic run in fifty ended in another state."}, "notes": ["A learned potential took the relaxation's first steps, and DFT finished it. No distortion of lower symmetry was looked for, except any that an order of spins or orbitals brings, so the crystal may be unstable against one.", "The hull is built from a list of measured and predicted phases of these elements, in the same method. Most of those were relaxed by a learned potential and then loosely by DFT, which in a few left the potential's cell as it was.", "In our tests the cohesive energies of 22 transition metals missed by 0.4 eV per atom on average, and a compound carries its elements' errors in proportion.", "A label such as F1 counts that element's sites, in the structure's order.", "The formation energy is relative to bcc Cs, fcc Ca, fcc Rh and F₂ molecules.", "Our list of phases has no other structure of this formula, so none was compared.", "In our tests on compounds of Rh, Ir, Pd, Pt or Au with oxygen or a halogen, the gap in r²SCAN was typically 30 to 50% narrower than HSE06's, which may itself be too wide."], "structure": {"cell": {"a": 7.553, "b": 7.903, "c": 10.881}, "sites": [["Cs", "4e", 0, 0.25, 0.6197], ["Ca", "4a", 0, 0, 0], ["Rh", "4c", 0.25, 0.25, 0.25], ["F", "4e", 0, 0.25, 0.3073], ["F", "4e", 0, 0.25, 0.9083], ["F", "16j", 0.2228, 0.0703, 0.1257]], "relaxed_in": "r²SCAN", "before_relaxation": {"source": "a calculated one from the Alexandria database", "space_group": "Imma", "cell": {"a": 7.645, "b": 7.997, "c": 11.111}, "sites": [["Cs", "4e", 0, 0.25, 0.6268], ["Ca", "4a", 0, 0, 0], ["Rh", "4c", 0.25, 0.25, 0.25], ["F", "4e", 0, 0.25, 0.3086], ["F", "4e", 0, 0.25, 0.9098], ["F", "16j", 0.221, 0.0686, 0.1269]]}}, "values": {"formation_energy_eV_per_atom": -2.913, "energy_above_hull_meV_per_atom": 19, "cohesive_energy_eV_per_atom": 4.41, "band_gap_eV": 1.53, "gap_is_direct": false, "least_direct_gap_eV": 1.57, "density_g_per_cm3": 3.99, "volume_Å3_per_atom": 18.04, "magnetic_order": "none", "dimensions_of_bonding": 3, "is_polar": false, "nearest_neighbours_Å": {"Rh–F": 1.97, "Ca–F": 2.21, "Cs–F": 3.14}, "neighbours": {"Cs": "12 F at 3.14 to 3.79 Å [6 more F at 4.03 to 4.11 Å]", "Ca": "6 F (2 at 2.21 and 4 at 2.24 Å) [CaF₆ octahedron, angles 83 to 97°]", "Rh": "6 F (4 at 1.97 and 2 at 1.99 Å) [RhF₆ octahedron, angles 83 to 97°]", "F1": "2 Rh at 1.99 Å (143° apart) and 1 Cs at 3.40 Å", "F2": "2 Ca at 2.21 Å (126° apart) and 3 Cs (1 at 3.14 and 2 at 3.79 Å)", "F3": "1 Rh at 1.97 Å, 1 Ca at 2.24 Å and 2 Cs at 3.29 and 3.68 Å"}, "shortest_distances_of_other_pairs_Å": {"Rh–Rh": 3.78, "Ca–Rh": 3.86, "Ca–Ca": 3.95}, "lowest_mixture_of_other_formulas": [{"formula": "Cs2RhF5", "space_group": "Pnma", "share_of_atoms": 0.444, "formation_energy_eV_per_atom": -2.508, "structure_is_by_analogy": true}, {"formula": "CaF2", "space_group": "Fm-3m", "share_of_atoms": 0.333, "formation_energy_eV_per_atom": -4.245, "structure_is_from": "the Materials Project"}, {"formula": "RhF3", "space_group": "R-3c", "share_of_atoms": 0.222, "formation_energy_eV_per_atom": -1.811, "structure_is_from": "the Materials Project"}], "energy_above_that_mixture_meV_per_atom": 19}, "notes_on_the_results": {"notes": ["Through its 6 F, Ca shares corners with 2 Ca (Ca–F–Ca 126°) and 4 Rh. Through its 6 F, Rh shares corners with 4 Ca and 2 Rh (Rh–F–Rh 143°). That count leaves out Cs.", "No moments survive from a start with parallel spins.", "The band gap is indirect, from the zone-boundary point k = (0, 0, 1) to Γ. The least direct gap lies at Γ. Here k is in the reciprocal axes of the conventional cell."]}, "run_times": {"relaxation_and_ground_state": ["The learned potential PET-MAD, first guess at the structure, which DFT may not use (18 atoms): 18 s on 4 vCPUs (AMD EPYC).", "r²SCAN single point, 2 runs (18 atoms): 26 s (5×5×5 k-mesh) and 36 s (3×3×3 k-mesh, spin-polarised) on 4 vCPUs (Intel Xeon).", "r²SCAN relaxation (18 atoms, 3×3×3 k-mesh, 6 steps): 28 s on 4 vCPUs (Intel Xeon).", "r²SCAN single point with band energies (18 atoms, 3×3×3 k-mesh, bands at 55 k-points): 23 s on 16 vCPUs (Intel Xeon).", "r²SCAN single point with band energies (18 atoms, 3×3×3 k-mesh, bands at 14 k-points): 20 s on 4 vCPUs (Intel Xeon).", "Together these used 15 vCPU-minutes."]}}